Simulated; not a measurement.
{"title": "Diffusion of Mo through TiSi₂, by Ti vacancies", "series": ["Guests in TiSi₂, on the Ti site", "Mo in silicides, on a metal's site"], "method": "Plane-wave PAW DFT in our DFT code, in a neutral periodic cell of the ideal crystal, of fixed size, at 0 K, with no zero-point energy or spin–orbit coupling. The learned potentials PET-MAD-S 1.6 and PET-OMat-S 1.0 proposed starting structures, and give none of the values. r²SCAN relaxed them with quicker settings: a 2×2×2 k-mesh, a smearing of 0.2 eV, coarser grids, larger cores for a host's late metals, and plane waves that fade out around 390 eV. r²SCAN's energies are single points at those structures, on a 6×6×5 mesh (interpolated from a coarser one) with that cutoff at 450 eV and a search for lower electronic and magnetic states, and are extrapolated from a smearing of 0.1 eV to none. PBEsol, RPBE and optB86b-vdW gave single points on the coarse mesh, with spin only where r²SCAN has moments and with those structures stretched to each one's own lattice, and take r²SCAN's correction for the mesh.", "search": "As the barrier was high, each potential led a search of its own. In the one that is kept, the potential found 20 forms and tried 119 paths between them. Over both, r²SCAN made 45 relaxations, screened the saddles that could matter by single points, and made 35 climbing-image elastic bands, from bent starts. No saddle's vibrations were calculated. The search allows one vacancy, within 5.8 Å of the guest, and at most one host atom on a wrong site, so it leaves out clusters of vacancies. This is diffusion through the perfect lattice, while in a real film grain boundaries are often much faster.", "definitions": "The migration barrier is the highest saddle of the lowest path found on which the guest can travel without end, over the defect's lowest form. The pair has to travel as a whole, so the vacancy must also get round the guest, or leave it and come back. A binding energy is positive where the two attract. The activation energies are the highest saddle over the lone guest on its site, with and without the cost of making the vacancy, and hold at low temperature while few guests are paired. But where a vacancy costs less than the binding energy, most guests on these sites are paired in equilibrium, so the one with equilibrium vacancies counts from the pair, and equals the migration barrier. Clusters aren't allowed for. A guest that prefers another sort of site has to pay that difference too. A removed host atom goes to a reservoir at either of two limits. Each is where the host meets that pure element (hexagonal close-packed Ti; diamond-cubic Si) or, if that comes first, where the other element's vacancies cost nothing. Each method has its own limits, which are named as in r²SCAN. These are outer bounds, which ignore antisites, the host's other compounds and any that the guest would form. A relaxation volume is by how much the defect would swell the crystal at a fixed shape (which the bulk modulus also assumes), and directions are on the conventional cell's three axes.", "known_errors": "Against measurements, the main method's activation energies with equilibrium vacancies, taken at a pure element's chemical potential or midway between the two and not at these records' narrower limits, were 51% off on average (2.25 eV, and at worst 101% too high, for Mo in MoSi₂) for 10 cases in TiC, ZrC, NbC, NiAl, MoSi₂, TiSi₂, CoSi₂ and TiN, and 9 were too high. That misses our mark for the values. The other functionals erred alike. The cell's size and the search's limits explain a part. The rest, which wasn't tested, is probably that real samples are off stoichiometry, and diffuse by clusters of defects or along boundaries. So diffusion in a real film may be many decades faster. The barrier wasn't checked apart from the other terms. In tests, a final mesh 1.6 times as dense moved 9 barriers by 0.01 eV on average (0.4% of their size, and 0.03 eV at most), and 21 vacancies' formation energies by 0.03 eV on average (1.4% of their size, and 0.13 eV at most). Cells of twice the size moved 14 barriers by 0.09 eV on average (3.0% of their size, and 0.39 eV at most), and 12 vacancies' formation energies by 0.07 eV on average (2.3% of their size, and 0.29 eV at most). VASP in our DFT code's place moved 7 barriers by 0.01 eV on average (0.3% of their size, and 0.02 eV at most), and 4 vacancies' formation energies by 0.01 eV on average (0.3% of their size, and 0.02 eV at most). The search can miss a lower path or form. Of 53 routes that a test searched again, twice as hard and with other potentials, 4 ended with a saddle or a resting form over 0.1 eV lower, and 2 with one that much higher, by up to 23% of the barrier. Binding energies are less sure in proportion. The denser mesh moved 7 of them by 0.03 eV on average (9% of their size, and 0.06 eV at most), and the larger cells moved 10 by 0.04 eV (10%, and 0.14 eV at most).", "doubts": ["Some of these results are doubtful; see the notes after them."], "host": {"name": "TiSi₂", "structure": "the C54 phase", "space_group": "Fddd (70)", "r²SCAN lattice constants, Å": [4.779, 8.227, 8.523], "r²SCAN bulk modulus, GPa": 151, "supercell": "96 sites, at least 11.85 Å from their images", "formation energy, eV per atom": {"r²SCAN": -0.53, "PBEsol": -0.67, "RPBE": -0.52, "optB86b-vdW": -0.55}, "r²SCAN mean Bader charges, e": {"Ti": 1.25, "Si": -0.62}, "r²SCAN chemical potentials, in eV from the pure elements'": {"Ti-rich": {"Ti": 0.0, "Si": -0.79}, "Si-rich": {"Ti": -1.59, "Si": 0.0}}}, "values": {"migration barrier, eV": {"r²SCAN": 5.05, "PBEsol": 5.14, "RPBE": 4.66, "optB86b-vdW": 4.81}, "vacancy's formation energy, eV": {"against pure Ti": {"r²SCAN": 4.16, "PBEsol": 4.15, "RPBE": 3.81, "optB86b-vdW": 3.96}, "Ti-rich": {"r²SCAN": 4.16, "PBEsol": 4.15, "RPBE": 3.81, "optB86b-vdW": 3.96}, "Si-rich": {"r²SCAN": 2.57, "PBEsol": 2.14, "RPBE": 2.26, "optB86b-vdW": 2.3}}, "activation energy with equilibrium vacancies, eV": {"Ti-rich": {"r²SCAN": 9.08, "PBEsol": 9.18, "RPBE": 8.35, "optB86b-vdW": 8.66}, "Si-rich": {"r²SCAN": 7.5, "PBEsol": 7.17, "RPBE": 6.8, "optB86b-vdW": 7.01}}, "binding energy of the lowest pair, eV": {"r²SCAN": 0.12, "PBEsol": 0.11, "RPBE": 0.12, "optB86b-vdW": 0.11}, "activation energy at a fixed concentration of vacancies, eV": {"r²SCAN": 4.93, "PBEsol": 5.03, "RPBE": 4.54, "optB86b-vdW": 4.7}, "r²SCAN binding energy of a pair 4.78 Å apart, partly with the quicker settings, eV": 0.0, "the path's highest hop that moves the guest": {"in which": "an atom of Si moves 3.17 Å and the guest moves 1.85 Å", "its top over the lowest pair, eV": {"r²SCAN": 4.84, "PBEsol": 4.72, "RPBE": 4.44, "optB86b-vdW": 4.59}}, "directions": "That barrier is for travel in all three dimensions.", "agreement": "r²SCAN, PBEsol, RPBE and optB86b-vdW put the migration barrier from 4.66 to 5.14 eV, a spread of 10% of r²SCAN's value."}, "rates": {"about": "Each is log₁₀ of a rate in s⁻¹, as ν exp(−E/kT) with that functional's energy. ν is 4.1 THz, the frequency in a sine-shaped well of the limiting hop's r²SCAN height, length and mass. That leaves out the entropy and the number of equivalent hops, which can add two or more decades, and an error of 0.1 eV is 0.75 decades at 400 °C.", "one pair's passages over the highest saddle": {"100 °C": {"r²SCAN": -55.6, "PBEsol": -56.8, "RPBE": -50.4, "optB86b-vdW": -52.3}, "400 °C": {"r²SCAN": -25.2, "PBEsol": -25.9, "RPBE": -22.3, "optB86b-vdW": -23.4}, "800 °C": {"r²SCAN": -11.1, "PBEsol": -11.5, "RPBE": -9.3, "optB86b-vdW": -10.0}}}, "the lowest form, in r²SCAN": {"form": "The guest is on a site of Ti, 0.04 Å from its centre. Empty site: Ti (3.2 Å from the guest).", "guest's nearest atoms' distances, Å": {"Si": [2.52, 2.54, 2.54, 2.57, 2.71, 2.73, 2.73, 2.73, 2.74, 2.75], "Ti": [3.17, 3.18, 3.2]}, "guest's Bader charge, e": 0.2, "guest's Bader volume, Å³": 15.3, "guest's moment, μB": 0.0, "relaxation volume, Å³": -6.0, "atoms around the guest (x y z from it, Å)": "Si -1.19 0.72 2.10; Si 1.23 -0.77 2.09; Si -1.17 -0.76 -2.13; Si 1.20 0.73 -2.15; Si 0.11 -2.70 -0.12; Si 2.39 1.31 -0.02; Si -2.38 1.33 -0.04; Si -2.37 -1.36 -0.01; Si 2.32 -1.45 -0.11; Si 0.02 2.75 -0.03; Ti -1.17 -2.08 2.09; Ti 1.21 2.05 2.12; Ti -1.18 2.05 -2.16"}, "the highest saddle, in r²SCAN": {"on a hop in which": "an atom of Si moves 2.56 Å and an atom of Si moves 2.41 Å", "guest's nearest atoms' distances, Å": {"Si": [2.48, 2.51, 2.53, 2.56, 2.56, 2.57, 2.67, 3.19]}, "guest's Bader charge, e": 0.15, "guest's Bader volume, Å³": 16.9, "guest's moment, μB": 0.0, "relaxation volume, Å³": 6.4, "atoms around the guest (x y z from it, Å)": "Si 1.80 0.81 1.50; Si 0.67 -1.94 1.45; Si -2.05 -0.24 1.46; Si 2.35 -1.01 -0.03; Si -0.67 -2.29 -0.93; Si 1.59 1.81 -0.91; Si 0.64 -0.33 -2.57; Si -1.73 2.33 1.32; Ti -3.02 -0.98 -0.79; Ti -0.63 3.17 -0.81; Si -2.92 1.73 -0.74"}, "path": {"about": "Energies here are r²SCAN's with the quicker settings, over form A, which is the lowest with the final ones. These hops can be repeated without end, and each round advances the guest by 2.96 Å along [0 1 1] on average.", "forms": {"A": {"energy, eV": 0.0, "form": "The guest is on a site of Ti, 0.04 Å from its centre. Empty site: Ti (3.2 Å from the guest)."}, "B": {"energy, eV": 4.11, "form": "The guest lies off the sites, 1.15 Å from the nearest. Empty or shared sites: Si (1.2 Å from the guest), Ti (1.8 Å from the guest). An atom of Si (2.5 Å from the guest) stands on a site of Ti."}, "C": {"energy, eV": 3.79, "form": "The guest lies off the sites, 0.97 Å from the nearest. Empty or shared sites: Si (1.0 Å from the guest), Ti (2.4 Å from the guest). An atom of Si (2.4 Å from the guest) stands on a site of Ti."}, "D": {"energy, eV": 1.97, "form": "The guest is on a site of Ti, 0.16 Å from its centre. Empty or shared site: Si (2.9 Å from the guest). An atom of Si (3.8 Å from the guest) stands on a site of Ti."}, "E": {"energy, eV": 0.06, "form": "The guest is on a site of Ti, 0.01 Å from its centre. Empty site: Ti (4.9 Å from the guest)."}, "F": {"energy, eV": 0.27, "form": "The guest is on a site of Ti, 0.01 Å from its centre. Empty site: Ti (4.6 Å from the guest)."}, "G": {"energy, eV": 0.1, "form": "The guest is on a site of Ti, 0.01 Å from its centre. Empty site: Ti (4.8 Å from the guest)."}}, "hops": [{"from": "A", "to": "B", "in which": "an atom of Si moves 3.17 Å and the guest moves 1.85 Å", "top, eV": 4.77}, {"from": "B", "to": "C", "in which": "an atom of Si moves 2.56 Å and an atom of Si moves 2.41 Å", "top, eV": 5.0}, {"from": "C", "to": "D", "in which": "the guest moves 2.53 Å", "top, eV": 4.31}, {"from": "D", "to": "A", "in which": "an atom of Si moves 2.58 Å", "top, eV": 2.12}, {"from": "A", "to": "E", "in which": "an atom of Ti moves 3.27 Å", "top, eV": 3.95}, {"from": "E", "to": "F", "in which": "an atom of Ti moves 3.27 Å", "top, eV": 4.01}, {"from": "F", "to": "G", "in which": "an atom of Ti moves 3.26 Å", "top, eV": 3.95}, {"from": "G", "to": "A", "in which": "an atom of Ti moves 3.26 Å", "top, eV": 4.01}]}, "notes_on_the_results": {"doubts": ["A host atom's hop limits the path, and atoms can take wrong sites well under its top. Cycles with two host atoms on wrong sites weren't tried, so the barrier is an upper bound."]}, "run_times": ["r²SCAN relaxation of the perfect supercell, in our DFT code (96 atoms): 31 s on 16 vCPUs (AMD EPYC).", "r²SCAN single points at the full cutoff, on the fine mesh with a search for lower electronic states, and on the coarse mesh, in our DFT code, 3 runs (95 to 96 atoms): 315 to 463 s each on 16 vCPUs (AMD EPYC).", "single points in PBEsol, RPBE, optB86b-vdW, in our DFT code, 3 runs (95 to 96 atoms): 58 to 87 s each on 8 vCPUs (AMD EPYC).", "relaxations of a reference crystal or molecule in each functional, in our DFT code, 8 runs (1 to 8 atoms): 5 to 98 s each on 8 vCPUs (AMD EPYC).", "a search for forms and paths with the learned potential PET-OMat-S 1.0, which only proposes structures (95 atoms): 1,133 s on 8 vCPUs (AMD EPYC).", "a stretch of the search for the lowest path, which is many r²SCAN relaxations and elastic bands, in our DFT code, 3 runs (95 atoms): 64 to 4,033 s each on 16 vCPUs (AMD EPYC).", "a search for forms and paths with the learned potential PET-MAD-S 1.6, which only proposes structures (95 atoms): 1,554 s on 8 vCPUs (Intel Xeon).", "a stretch of the search for the lowest path, which is many r²SCAN relaxations and elastic bands, in our DFT code (95 atoms): 539 s on one H100.", "r²SCAN single points at the full cutoff, on the fine mesh with a search for lower electronic states, and on the coarse mesh, in our DFT code, 5 runs (95 atoms): 26 to 42 s each on one H100.", "single points in PBEsol, RPBE, optB86b-vdW, in our DFT code (95 atoms): 24 s on one H100.", "a search for single sites' forms with the learned potential PET-OMat-S 1.0, which only proposes structures, 2 runs (95 to 96 atoms): 65 to 209 s each on 4 vCPUs (AMD EPYC).", "r²SCAN relaxations of one site, in our DFT code, 2 runs (95 to 96 atoms): 107 to 143 s each on 8 vCPUs (AMD EPYC)."]}